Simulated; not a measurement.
{"formula": "Rb2CrBr6", "space_group": "Fm-3m", "property": "magnetic ordering temperature, exchange couplings and magnons", "method": {"name": "r²SCAN linear response, with a classical Monte Carlo", "program": "The DFT code and UppASD 6.0.2"}, "notes": ["These values belong to the calculated collinear order, which may well not be the real one, and another order would have others.", "The spins are turned slightly, with all the electrons free to relax, and the energy is mapped on E = −Σ J e·e over pairs of unit vectors, so a positive J favours parallel spins.", "The response leaves out the U with which the crystal was relaxed.", "The model leaves out anisotropy, which can hold a collinear order against a small gain.", "The Curie–Weiss temperature is much rougher than an ordering temperature, and can have the wrong sign where couplings compete.", "A coupling's neighbours are the number of such pairs that an atom of its first site has, on average.", "The remaining notes are on the crystal's structure and ground state.", "r²SCAN+U+rVV10 can choose the wrong magnetic order, or give one to a crystal that really has none."], "caution": "Some of these results are doubtful; see the notes after them.", "structure": {"cell": {"a": 10.29}, "sites": [["Rb", "8c", 0.25, 0.25, 0.25], ["Cr", "4a", 0, 0, 0], ["Br", "24e", 0.2429, 0, 0]], "relaxed_in": "r²SCAN+U+rVV10 (U = 1 eV on Cr)", "starting_structure": "a calculated one from the Alexandria database"}, "values": {"neel_temperature_K": null, "mean_field_temperature_K": null, "curie_weiss_temperature_K": 31, "model_keeps_the_order": false, "magnon_bandwidth_meV": null, "mean_spins_with_what_they_induce_μB": {"Cr": 2.67}, "chief_couplings": [{"pair": "Cr–Cr", "distance_Å": 7.28, "neighbours": 4, "spins": "parallel", "J_meV": 2.11}, {"pair": "Cr–Cr", "distance_Å": 7.28, "neighbours": 8, "spins": "opposed", "J_meV": -0.18}, {"pair": "Cr–Cr", "distance_Å": 10.29, "neighbours": 4, "spins": "parallel", "J_meV": 0.09}, {"pair": "Cr–Cr", "distance_Å": 10.29, "neighbours": 2, "spins": "parallel", "J_meV": -0.03}, {"pair": "Cr–Cr", "distance_Å": 12.6, "neighbours": 24, "spins": "67% opposed", "J_meV": 0.02}]}, "ground_state": {"method": "r²SCAN+U+rVV10", "program": "dft", "energy_above_hull_meV_per_atom": 57, "magnetic_order": "antiferromagnetic", "kind_of_order_is_decided_in_this_method": false}, "notes_on_the_results": {"notes": ["An oxide or a halide without a gap is often a false metal, whose couplings can be far from the real crystal's.", "In this calculation it is a metal.", "All of one atom's couplings add up to: Cr +10.1 meV. In such a sum each counts as positive where it favours this order. The model fades them out between 12 and 24 Å, and each sum is of the faded ones, though the chief couplings are given whole. Pairs that the crystal's symmetry relates have different couplings in this order, which no Heisenberg model on a rigid lattice would give. The couplings are therefore averaged for all but the magnons, and then add up to: Cr −1.99 meV. In the model, parallel spins lie 5.0 meV per spin below this order, with the structure held.", "Cooled in UppASD, the model ends in another collinear order, 5.0 meV per spin below this order. In that state the Cr–Cr pairs at 7.28 Å that are opposed in this order have a mean cosine of +1.00, and the Cr–Cr pairs at 12.60 Å that are opposed in this order have a mean cosine of +1.00.", "In a classical Monte Carlo (UppASD) the cooled state orders at 26 K, against 31 K in mean field. Since that state isn't the collinear order that was calculated, neither of its temperatures is given as a value. Couplings from small turns may not hold so far from the calculated order, so they suggest only that turning some spins would lower it.", "The response is on a k-mesh of 245 points, with a smearing of 0.1 eV.", "A metal's distant couplings converge slowly. In our test on 142 metals of up to 16 atoms, by the force theorem, a k-mesh 1.5 times as fine, with the couplings faded out by 36 Å, changed the mean-field temperature by a median 1%. It changed those stiffnesses and magnon speeds that we would give as values by a median 3%, and one in ten by over 14%, and it reversed the order's stability against small turns in 9 of the metals.", "The remaining notes are on the crystal's structure and ground state.", "The magnetic order is undecided, since the lowest states are too close to rank with confidence.", "The crystal comes out as a metal with its U, which suits insulators: a U favours moments, and an order of charges or orbitals that would open a gap can be missed."]}, "run_times": {"this_property": ["r²SCAN single point (18 atoms, 36 k-points, spin-polarised, light settings): 40 s on 4 vCPUs (Intel Xeon).", "r²SCAN single point with exchange couplings (18 atoms, 245 k-points, spin-polarised): 7.7 min on 8 vCPUs (Intel Xeon).", "UppASD, classical Heisenberg Monte Carlo temperature scan with the model's ground state and spin waves (2 spins and 200 couplings per cell, supercells of some thousands of spins): 2.9 min on 2 vCPUs (AMD EPYC).", "Together these used 70 vCPU-minutes."]}}